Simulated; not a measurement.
{"formula": "Rb3Tl3CaCl8", "space_group": "R-3m", "property": "spin–orbit splittings at the band edges", "method": {"name": "r²SCAN with spin–orbit coupling", "program": "dft", "known_error": "In our tests on 11 semiconductors with no atom heavier than tellurium, r²SCAN's split-off energies were typically 5% under the measured ones (in Carrier and Wei, arXiv:cond-mat/0403409), while its gaps are usually too narrow, and its spin splittings have had only one test against measurement (Sakano et al., arXiv:1205.3005)."}, "notes": ["The bands, and so the gap, were made self-consistent with spin–orbit coupling, with no atom moved.", "The crystal has an inversion, which with time reversal keeps every level twofold, so no band's spins are split.", "Coordinates of k are in the reciprocal axes of the conventional cell.", "The remaining notes are on the crystal's structure and ground state.", "Without spin–orbit coupling, the gap in r²SCAN+rVV10 of a halide of Tl or Pb is typically about 10% too narrow.", "With spin–orbit coupling a gap in r²SCAN+rVV10 is usually too narrow, so it needn't be nearer the real one than the gap without."], "values": {"r²SCAN_gap_without_the_coupling_eV": 4.27, "r²SCAN_gap_with_the_coupling_eV": 4.06, "valence_top_at": "zone-boundary point k = (0.5, 0, 0.5)", "conduction_bottom_at": "zone-boundary point k = (0, 0, 1.5)", "valence_spin_splitting_meV": 0, "valence_spin_splitting_coefficient_α_eV_Å": 0, "conduction_spin_splitting_meV": 0, "conduction_spin_splitting_coefficient_α_eV_Å": 0}, "structure": {"cell": {"a": 8.989, "c": 22.517}, "sites": [["Rb", "9d", 0.5, 0, 0.5], ["Tl", "9e", 0.5, 0, 0], ["Ca", "3a", 0, 0, 0], ["Cl", "6c", 0, 0, 0.2513], ["Cl", "18h", 0.1442, 0.8558, 0.0706]], "relaxed_in": "r²SCAN+rVV10", "starting_structure": "a calculated one from the Alexandria database"}, "ground_state": {"method": "r²SCAN+rVV10", "program": "dft", "energy_above_hull_meV_per_atom": 42, "magnetic_order": "none"}, "notes_on_the_results": {"notes": ["Without the coupling, the valence edge at the zone-boundary point k = (0.5, 0, 0.5) has three levels within 223 meV. With it, the second pair of levels there lies 9.0 meV lower than the first, and the third 225 meV lower. The closest fit to one threefold level has a split-off energy of 10 meV. That doesn't count as a value, since unrelated levels can fit so small an energy by chance.", "Without the coupling, the conduction edge isn't a threefold level that lies clear of the other bands, so it gets no split-off energy."]}, "run_times": {"this_property": ["r²SCAN single point, 2 runs (15 atoms): 7 s (16 k-points) and 18 s (108 k-points) on 4 vCPUs (Intel Xeon).", "r²SCAN single point with band energies (15 atoms, 16 k-points, bands at 37 k-points): 12 s on 16 vCPUs (AMD EPYC).", "r²SCAN single point with band energies, 2 runs (15 atoms, 16 k-points): 15 s (bands at 13 k-points) and 27 s (bands at 27 k-points) on 4 vCPUs (Intel Xeon).", "r²SCAN+SOC single point with band energies (15 atoms, 16 k-points, with a search for the band edges over many further k-points): 20 s on 16 vCPUs (Intel Xeon).", "Together these used 13 vCPU-minutes."]}}